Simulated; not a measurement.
{"formula": "Zr3Cu4Al2", "space_group": "C2/m", "property": "electric field gradients and quadrupole couplings", "method": {"name": "r²SCAN", "program": "dft", "known_error": "In our tests on 74 crystals, 83 quadrupole couplings of various elements lay typically 10% from the measured ones, and within 25% four times in five, though small ones can be far off."}, "notes": ["The gradients are for atoms at rest. Vzz is the tensor's principal value of largest size. A coupling is the size of eQVzz/h, for the isotope's tabulated quadrupole moment Q (Stone, IAEA, INDC(NDS)-0833, 2021). A site's number counts its element's sites in the structure's order."], "caution": "Some of these results are doubtful; see the notes after them.", "structure": {"cell": {"a": 9.878, "b": 4.176, "c": 7.987, "beta": 116.09}, "sites": [["Zr", "2a", 0, 0, 0], ["Zr", "4i", 0.3462, 0, 0.3142], ["Cu", "4i", 0.0876, 0, 0.4229], ["Cu", "4i", 0.2903, 0, 0.9535], ["Al", "4i", 0.3693, 0, 0.7036]], "relaxed_in": "r²SCAN", "starting_structure": "a calculated one from the Alexandria database"}, "values": {"sites": {"Zr1": {"Vzz_1e21_V_per_m2": -9.36, "asymmetry": 0.56, "isotope": "91Zr", "quadrupole_coupling_size_MHz": 39.8, "highest_NQR_line_MHz": 11.3}, "Zr2": {"Vzz_1e21_V_per_m2": -7.19, "asymmetry": 0.05, "isotope": "91Zr", "quadrupole_coupling_size_MHz": 30.6, "highest_NQR_line_MHz": 9.18}, "Cu1": {"Vzz_1e21_V_per_m2": 3.2, "asymmetry": 0.34, "Vzz_axis": "towards a neighbouring Al", "isotope": "63Cu", "quadrupole_coupling_size_MHz": 17.0, "highest_NQR_line_MHz": 8.68}, "Cu2": {"Vzz_1e21_V_per_m2": 5.29, "asymmetry": 0.38, "Vzz_axis": "at 66° to its shortest bond (to Al)", "isotope": "63Cu", "quadrupole_coupling_size_MHz": 28.1, "highest_NQR_line_MHz": 14.4}, "Al": {"Vzz_1e21_V_per_m2": 2.39, "asymmetry": 0.32, "isotope": "27Al", "quadrupole_coupling_size_MHz": 8.48, "highest_NQR_line_MHz": 2.49}}}, "ground_state": {"method": "r²SCAN", "program": "dft", "energy_above_hull_meV_per_atom": 79, "magnetic_order": "none"}, "notes_on_the_results": {"notes": ["By Löwdin's projections, Cu1's d orbitals hold 9.67 electrons, and dxy + dx²−y² − (dxz + dyz)/2 − dz² is −0.03, with z along the axis of Vzz; Cu2's d orbitals hold 9.65 electrons, and dxy + dx²−y² − (dxz + dyz)/2 − dz² is −0.02, with z along the axis of Vzz. These counts move charge from anions to cations, so they compare only between sites with like neighbours, and to about 0.03 electron. A positive imbalance makes Vzz more positive, but uneven p orbitals, which aren't counted, often outweigh it.", "At Zr1, Zr2 and Al, a coarser mesh of k-points may change the gradient by up to a quarter, or by 0.04 × 10²¹ V/m² where it is small."]}, "run_times": {"this_property": ["r²SCAN single point with electric field gradients, 2 runs (9 atoms): 28 s (1,323 k-points) and 49 s (2,916 k-points) on 16 vCPUs (AMD EPYC).", "r²SCAN single point (9 atoms, 675 k-points): 16 s on 16 vCPUs (AMD EPYC).", "Together these used 25 vCPU-minutes."]}}